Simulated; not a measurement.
{"formula": "Ni5Ga3", "space_group": "Cmmm", "property": "orbital make-up of the electronic states", "method": {"name": "r²SCAN, with Löwdin's projections of the states", "program": "our DFT code", "known_error": "In our tests on 61 crystals, our DFT code and VASP agreed within 0.05 eV on a centre and 1 point on a share nine times in ten, but another choice of orbitals often changes a share by 10 to 60% of itself, and typically moves a centre by 0.1 eV, or by 0.3 for an early metal's d and 0.7 for a metal's p."}, "notes": ["Our DFT code projects the states on free atoms' orbitals, made orthogonal by Löwdin's method, and our own script averages over energy, so counts and shares are approximate.", "A shell's centre is the mean energy of the middle 80% of its filled states, over all its element's atoms, and its marks are the means around their 10% and 90% points. Its count includes its share of the bonds, so a formally empty shell has one too.", "Energies are from the Fermi level, and states are counted down to −12 eV, or −17 for Ga 4s and Ga 4p. A shell may have gaps between its marks, so its centre is a mean and needn't be a level. Weight in a distant band can pull a mark far out, and the centre too.", "Densities of states are of both spins, and are converged to about 5%, except beside narrow peaks and in dips. Those at the Fermi level are averaged over about 0.1 eV, so beside a steep edge they take in its tail.", "The rest of the states lies in shells that aren't named, such as most elements' outer s, or in no orbital, as between the atoms. Most metals' empty p shells aren't projected on, so their neighbours' counts and shares take in part of that weight."], "structure": {"cell": {"a": 6.685, "b": 7.437, "c": 3.7}, "sites": [["Ni", "2a", 0, 0, 0], ["Ni", "4e", 0.25, 0.25, 0], ["Ni", "4h", 0.2749, 0, 0.5], ["Ga", "2b", 0.5, 0, 0], ["Ga", "4j", 0, 0.219, 0.5]], "relaxed_in": "r²SCAN", "starting_structure": "a measured one from the Crystallography Open Database"}, "values": {"filled_shells": {"Ni 3d": {"electrons_per_atom": 8.9, "centre_eV": -2.13, "lower_mark_eV": -3.8, "upper_mark_eV": -0.9}, "Ga 4s": {"electrons_per_atom": 1.2, "centre_eV": -7.68, "lower_mark_eV": -10.7, "upper_mark_eV": -3.3}, "Ga 4p": {"electrons_per_atom": 2.5, "centre_eV": -4.62, "lower_mark_eV": -8.8, "upper_mark_eV": -1.7}}, "states_at_the_fermi_level_per_eV_per_atom": 0.48, "mean_states_per_eV_per_atom_in_ranges_from_the_fermi_level": {"−1.5 to 0 eV": 1.22, "−0.3 to 0 eV": 0.32, "0 to 0.3 eV": 0.59, "0 to 1.5 eV": 0.39}, "shares_at_the_fermi_level_percent": {"Ni 3d": 74, "Ga 4p": 19, "Ga 4s": 2, "the rest": 5}, "states_at_the_fermi_level_per_eV_per_atom_of_its_element": {"Ni 3d": 0.57, "Ga 4s": 0.029, "Ga 4p": 0.24}}, "ground_state": {"method": "r²SCAN", "program": "our DFT code", "energy_above_hull_meV_per_atom": 0, "magnetic_order": "none"}, "notes_on_the_results": {"notes": ["Within 1.5 eV of the Fermi level the density of states, per eV and atom and averaged over about 0.1 eV, is highest (2.70) at −1.15 eV. It stays above half of that from −1.93 to −0.93 eV. Within 1.5 eV of the Fermi level it is lowest (0.24) at −0.30 eV."]}, "run_times": {"this_property": ["Our DFT code, r²SCAN single point with density of states (8 atoms, 490 k-points, 3,042-point k-mesh for the density of states): 30 s on 16 vCPUs (AMD EPYC)."]}}